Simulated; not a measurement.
{"formula": "CaRuVO6", "space_group": "P-31c", "property": "orbital make-up of the electronic states", "method": {"name": "r²SCAN, with Löwdin's projections of the states", "program": "our DFT code", "known_error": "In our tests on 61 crystals, our DFT code and VASP agreed within 0.05 eV on a centre and 1 point on a share nine times in ten, but another choice of orbitals often changes a share by 10 to 60% of itself, and typically moves a centre by 0.1 eV, or by 0.3 for an early metal's d and 0.7 for a metal's p."}, "notes": ["Our DFT code projects the states on free atoms' orbitals, made orthogonal by Löwdin's method, and our own script averages over energy, so counts and shares are approximate.", "A shell's centre is the mean energy of the middle 80% of its filled states, over all its element's atoms, and its marks are the means around their 10% and 90% points. Its count includes its share of the bonds, so a formally empty shell has one too.", "What a shell has below the lowest energy that is counted, as in the 2s bands of N, O and F, is left out, so its count can be short.", "Energies are from the valence-band top, and states are counted down to −12 eV. A shell may have gaps between its marks, so its centre is a mean and needn't be a level. Weight in a distant band can pull a mark far out, and the centre too.", "The shares of the highest filled and the lowest empty state are means over any states that are degenerate with them. Those within 0.3 eV can differ, since a flatter band nearby can outweigh that state.", "The rest of the states lies in shells that aren't named, such as most elements' outer s, or in no orbital, as between the atoms. Most metals' empty p shells aren't projected on, so their neighbours' counts and shares take in part of that weight.", "The empty d shell of Ca is projected on for the shares, and not for the counts.", "The d shell of Ca is wide enough to take in part of the neighbours' states, so its weight in the filled states can be too high.", "The remaining notes are on the crystal's structure and ground state.", "A non-collinear magnetic order, of which none was calculated, may be lower.", "r²SCAN can choose the wrong magnetic order, or give one to a crystal that really has none."], "caution": "The crystal's structure or ground state is in some doubt; see the notes after the results.", "structure": {"cell": {"a": 5.047, "c": 9.973}, "sites": [["Ca", "2b", 0, 0, 0], ["Ru", "2c", "1/3", "2/3", 0.25], ["V", "2d", "2/3", "1/3", 0.25], ["O", "12i", 0.0096, 0.3773, 0.6453]], "relaxed_in": "r²SCAN", "starting_structure": "a calculated one from the Alexandria database"}, "values": {"filled_shells": {"Ru 4d": {"electrons_per_atom": 5.5, "centre_eV": -4.24, "lower_mark_eV": -6.1, "upper_mark_eV": -0.3}, "V 3d": {"electrons_per_atom": 2.8, "centre_eV": -4.15, "lower_mark_eV": -5.9, "upper_mark_eV": -1.5}, "O 2p": {"electrons_per_atom": 4.9, "centre_eV": -3.04, "lower_mark_eV": -5.6, "upper_mark_eV": -1.1}}, "shares_within_0.3_eV_of_the_valence_band_top_percent": {"O 2p": 57, "Ru 4d": 36, "V 3d": 4, "Ca 3d": 1, "the rest": 2}, "shares_within_0.3_eV_of_the_conduction_band_bottom_percent": {"Ru 4d": 44, "V 3d": 32, "O 2p": 22, "Ca 3d": 1, "the rest": 2}, "shares_of_the_highest_filled_state_percent": {"O 2p": 59, "Ru 4d": 35, "V 3d": 3, "Ca 3d": 1, "the rest": 2}, "shares_of_the_lowest_empty_state_percent": {"Ru 4d": 47, "V 3d": 32, "O 2p": 17, "Ca 3d": 1, "the rest": 2}}, "ground_state": {"method": "r²SCAN", "program": "our DFT code", "energy_above_hull_meV_per_atom": 67, "magnetic_order": "antiferromagnetic"}, "notes_on_the_results": {"notes": ["The remaining notes are on the crystal's structure and ground state.", "Without a U, the gap in r²SCAN of a compound with moments on an open d shell can be several times too narrow.", "The ground state leaves out spin–orbit coupling, which is strong on Ru, and can change or remove the moments, and with them the order and any gap."]}, "run_times": {"this_property": ["Our DFT code, r²SCAN single point with density of states, 2 runs (36 atoms, 45 k-points, 462-point k-mesh for the density of states, spin-polarised): 81 to 84 s each on 16 vCPUs (AMD EPYC).", "Of these, the runs added for the analysis of the shells (methods run: r²SCAN) used 22 vCPU-minutes.", "Of these, the runs added for the analysis of the band edges (methods run: r²SCAN) used 22 vCPU-minutes.", "A calculation may also rest on runs that weren't added for it."]}}